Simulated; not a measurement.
{"formula": "Ba2SnTe3", "space_group": "C2/c", "property": "band gap", "method": {"name": "HSE06, without phonons or spin–orbit coupling, but for the values that name the coupling", "program": "dft", "known_error": "In our tests on 150 semiconductors to which it gave 1 to 4 eV, HSE06 missed the measured gap by 0.3 eV on average, and was up to about 1 eV too narrow in ionic ones."}, "notes": ["The change that spin–orbit coupling makes to the gap is from HSE06 made self-consistent with it.", "Coordinates of k are in the reciprocal axes of the conventional cell."], "values": {"band_gap_eV": 2.21, "gap_type": "indirect", "valence_top_at": "zone-boundary point k = (0.5, 0.5, −0.5)", "conduction_bottom_at": "zone-boundary point k = (0.5, 0.5, 0)", "least_direct_gap_eV": 2.28, "least_direct_gap_at": "zone-boundary point k = (0.5, 0.5, 0)", "band_gap_with_spin_orbit_eV": 2.16, "gap_type_with_spin_orbit": "indirect, but nearly direct", "least_direct_gap_with_spin_orbit_eV": 2.18}, "structure": {"cell": {"a": 15.257, "b": 6.917, "c": 9.625, "beta": 108.39}, "sites": [["Ba", "8f", 0.1691, 0.0009, 0.0845], ["Sn", "4e", 0, 0.474, 0.25], ["Te", "4e", 0, 0.0443, 0.25], ["Te", "8f", 0.155, 0.4994, 0.5776]], "relaxed_in": "r²SCAN+rVV10", "starting_structure": "a calculated one from the Alexandria database"}, "ground_state": {"method": "r²SCAN+rVV10", "program": "dft", "energy_above_hull_meV_per_atom": 51, "band_gap_eV": 1.93, "band_gap_with_spin_orbit_eV": 1.86, "magnetic_order": "none"}, "run_times": {"this_property": ["HSE06 single point with band energies (12 atoms, 30 k-points, bands at 7 k-points): 24 s on 32 vCPUs (AMD EPYC).", "HSE06 single point with band energies (12 atoms, 12 k-points, bands at 3 k-points): 43 s on 16 vCPUs (Intel Xeon).", "HSE06+SOC single point with band energies (12 atoms, 12 k-points, bands at 3 k-points): 2.0 min on 32 vCPUs (AMD EPYC).", "Together these used 89 vCPU-minutes."]}}